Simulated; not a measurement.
{"formula": "Tb2O2Te", "space_group": "I4/mmm", "property": "electronic permittivity and Born charges", "method": {"name": "HSE06 perturbation theory, with the ions held, on the structure from r²SCAN", "program": "our DFT code", "known_error": "In our tests of HSE06 on 19 crystals without moments, the electronic permittivity was typically 2% from the measured one, and at worst 35% too low, but no tested crystal had 4f in the core."}, "notes": ["The indices and the reflectance, at normal incidence, hold well below the gap and above the vibrations, and the polarisability is by Clausius and Mossotti's relation. A single permittivity is a mean over directions, and the single index and the reflectance follow from the mean electronic permittivity. The principal indices are listed lowest first, and the birefringence is their spread.", "Tensors have x along a and y in the plane of a and b, and a Born tensor is that of the atom at its site's listed position, with a row for each direction of the field.", "The structure's stability wasn't tested in HSE06.", "The values leave out spin–orbit coupling.", "The remaining notes are on the crystal's structure and ground state.", "Tb is calculated as trivalent, with its 4f electrons held in the core, so their moment and levels are left out. Its PAW file is pslibrary's, regenerated with an added f projector that was set by agreement with VASP.", "Tb's filled 4f level can really lie above the anions' bands, and narrow the gap greatly.", "The gap in r²SCAN is typically 20 to 30% too narrow, by our tests.", "The ground state's values with spin–orbit coupling are our DFT code's without it, plus the changes that VASP finds in r²SCAN, since our DFT code can't add it with our PAW files that hold 4f electrons in the core."], "values": {"electronic_permittivity": 6.16, "refractive_index": 2.48, "principal_refractive_indices": [2.279, 2.578, 2.578], "birefringence": 0.299, "reflectance_below_the_gap": 0.181, "electronic_polarisability_Å3_per_formula_unit": 14.6, "electronic_permittivity_tensor": [[6.65, 0, 0], [0, 6.65, 0], [0, 0, 5.19]], "born_charges_e": [{"site": "Tb", "mean": 4.18, "tensor": [[4.38, 0, 0], [0, 4.38, 0], [0, 0, 3.79]]}, {"site": "O", "mean": -2.94, "tensor": [[-2.97, 0, 0], [0, -2.97, 0], [0, 0, -2.88]]}, {"site": "Te", "mean": -2.48, "tensor": [[-2.82, 0, 0], [0, -2.82, 0], [0, 0, -1.81]]}]}, "structure": {"cell": {"a": 3.932, "c": 12.508}, "sites": [["Tb", "4e", 0, 0, 0.3377], ["O", "4d", 0, 0.5, 0.25], ["Te", "2a", 0, 0, 0]], "relaxed_in": "r²SCAN", "starting_structure": "a measured one from the Crystallography Open Database"}, "ground_state": {"method": "r²SCAN", "program": "our DFT code", "energy_above_hull_meV_per_atom": 0, "magnetic_order_without_4f_moments": "none"}, "run_times": {"this_property": ["Our DFT code, HSE06 single point (5 atoms, 75 k-points): 20 s on 16 vCPUs (AMD EPYC).", "Our DFT code, HSE06 DFPT permittivity and Born charges with their ground state (5 atoms, 75 k-points, 144-point k-mesh for the field's response in a reduced basis, 3,456-point k-mesh for the sum of the electric susceptibility, 3×3×3 k-mesh for the exact exchange in that response): 5.5 min on 32 vCPUs (AMD EPYC).", "Together these used 3.0 vCPU-hours."]}}